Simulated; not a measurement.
{"fragment": "SiH2Cl", "formula": "SiH2Cl", "face": "Mo(321)", "about": "Part of a network of reactions for the thermal atomic layer deposition of Mo on itself. The slab was cut from the crystal at rev-vdW-DF2's lattice (a = 3.149 Å), and is 8.2 Å thick, with its lowest 45% of atoms held. It has narrow (110) terraces, between close-packed steps. In rev-vdW-DF2's tests of this slab with Cl, CO and an adatom, a finer k-mesh than the energies' moved an energy of adsorption by up to 0.02 eV (0.9%), a wider cell (where the site was the same) by 0.010 eV (0.5%), and more held layers by 0.007 eV (0.4%), where the percentages are of those energies' mean size.", "method": "Plane-wave PAW DFT. rev-vdW-DF2 made the structures and vibrations, from starts that learned potentials proposed, and r²SCAN+rVV10, optB88-vdW and RPBE are single points on those structures. optB88-vdW is close kin to rev-vdW-DF2, so their agreement shows little, and RPBE has no dispersion, so it binds large fragments too weakly. A star marks what is adsorbed. Each fragment is alone in its cell on a clean face, where a film that grows is crowded and rough. Energies are electronic, with no zero-point energy unless they say so. The slab is Mo66, with its lowest 30 atoms held, in a cell of 1.11 nm² by 25 Å, with a dipole correction. Its k-mesh is 2×2 shifted for structures and 3×3 for energies, which are extrapolated from a Gaussian smearing of 0.2 eV. Each energy had a search for lower electronic states. rev-vdW-DF2's also tested for a magnet, and the other methods have spin only where it found one. Free molecules and solids were relaxed in rev-vdW-DF2 too, in cells and meshes of their own, and each method has one cutoff for them and the slab. Atoms count as bonded within 1.22 times the sum of their covalent radii plus 0.1 Å, and hollows of different stacking aren't told apart. Wavenumbers are with the slab held still, so by the reduced mass the stretch of a bond to one of its atoms is too low, by up to about half where that atom is much the lighter.", "search": "The learned potential PET-MAD relaxed 40 starts, which were made by docking it at random sites. It then tried 16 changes to the lowest. Another learned potential relaxed 96 more starts. DFT relaxed 4 of the proposed structures.", "known_errors": ["Against 9 binding energies of H, O and small molecules on Ru, Rh and Ir, derived from measurements, the mean absolute error was 0.33 eV (29% of the mean size) in rev-vdW-DF2, 0.49 (43%) in r²SCAN+rVV10, 0.33 (29%) in optB88-vdW and 0.29 (25%) in RPBE. In rev-vdW-DF2, all of them were too strong. RPBE's error is mostly that of NH₃ and two alkanes, which it binds too weakly or not at all. In rev-vdW-DF2, 7 differences between them of over 0.2 eV (0.61 on average) were 25% off, and 100% had the right sign. So rev-vdW-DF2 missed our pass mark (0.2 eV and 25%, with differences under 50% off and 85% right in sign). Trends between faces are barely tested. No measured case had a halogen, a precursor or a large ligand, or was on Mo or a compound.", "A random 75 early fragments were searched again, about three times as hard and from another seed. In rev-vdW-DF2 that found a state over 0.1 eV lower (3% of a mean formation energy) in 6 of them, by at most 0.8 eV. The larger ones among them had had about 50 to 65 starts on PET-MAD, where later ones have 112."], "first_starts_that_became_something_else_on_PET-MAD": {"SiH* + Cl* + H*": 15, "Cl* + 2 H* + Si*": 13, "SiH2* + Cl*": 6, "SiHCl* + H*": 2, "others": 1}, "formation_energy_eV": {"reaction": "SiH4(g) + HCl(g) → SiH2Cl* + 1.5 H2(g)", "rev-vdW-DF2": -3.46, "r²SCAN+rVV10": -3.81, "optB88-vdW": -3.31, "RPBE": -2.7, "range": "1.11 eV, 33% of their mean size (0.50 eV without RPBE)", "signs": "agree"}, "in_rev-vdW-DF2": {"bonded": "Si to 6 Mo; H to 1 Mo (×2)", "bonds_to_the_slab_Å": {"Si1–Mo(s)": [2.5, 2.59, 2.61, 2.97, 3.09, 3.11], "H2–Mo(s)": [1.88], "H3–Mo(s)": [1.89]}, "own_bonds_Å": {"Si1–H2": 1.68, "Si1–H3": 1.68, "Si1–Cl4": 2.13}, "bader_charge_e": -0.72, "bader_charges_e": {"Si1": 1.15, "H2": -0.55, "H3": -0.57, "Cl4": -0.75}, "work_function_eV": {"clean": 4.45, "with_it": 4.73}, "d_band_centre_of_the_bonded_atoms_when_clean_eV": -0.2, "largest_move_of_a_slab_atom_Å": 0.12, "wavenumbers_cm-1": "57 61 141 252 266 454 467 522 1109 1177 1337 1411", "poses_and_their_eV_above_it_on_the_structures_mesh": [["Si to 6 Mo; H to 1 Mo (×2)", 0.0], ["Si to 6 Mo; H to 1 Mo (×2); Cl to 1 Mo", 0.17], ["Si to 4 Mo; H to 1 Mo (×2); Cl to 1 Mo", 0.36]], "structure_Å": "Si1 0.00 0.00 0.78; H2 1.63 0.28 1.11; H3 -0.02 -1.50 1.52; Cl4 -0.72 1.05 2.49; Mo(s) 1.08 -1.60 -1.47; Mo(s) -0.95 0.30 -1.51; Mo(s) 0.01 2.73 -0.71; Mo(s) 2.01 0.80 -0.65; Mo(s) -2.95 -0.48 0.02; Mo(s) -0.86 -2.36 0.06"}, "doubts": ["Some of these results are doubtful; see the notes after them."], "notes_on_the_results": {"doubts": ["In DFT 1 of its 4 starts didn't stay whole, and the lowest of those became Cl* + 2 H* + Si*, so this minimum may be a high and short-lived one, whose energy is no guide to how strongly the face binds it."]}, "run_times": ["a search for a fragment's poses with the learned potential PET-MAD (70 atoms): 189 s on 16 vCPUs (AMD EPYC).", "relaxations with a learned potential, and not DFT (70 atoms): 10 s on one shared H100.", "rev-vdW-DF2 relaxation of a slab, 5 runs (66 to 70 atoms): 29 to 408 s each on 16 vCPUs (AMD EPYC, Intel Xeon).", "rev-vdW-DF2 single point on a slab, with a search for lower electronic states, 3 runs (66 to 70 atoms): 16 to 398 s each on 16 vCPUs (AMD EPYC, Intel Xeon).", "r²SCAN+rVV10 single point on a slab, with a search for lower electronic states, 2 runs (66 to 70 atoms): 117 to 150 s each on 16 vCPUs (AMD EPYC).", "optB88-vdW single point on a slab, with a search for lower electronic states, 2 runs (66 to 70 atoms): 36 to 64 s each on 16 vCPUs (AMD EPYC, Intel Xeon).", "RPBE single point on a slab, with a search for lower electronic states, 2 runs (66 to 70 atoms): 34 to 42 s each on 16 vCPUs (AMD EPYC).", "rev-vdW-DF2 force constants of an adsorbate by finite differences in the DFT code (70 atoms): 1,373 s on 16 vCPUs (Intel Xeon)."]}